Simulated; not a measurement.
{"formula": "ZnS", "space_group": "P3m1", "property": "Bader charges", "method": {"name": "r²SCAN, with Bader's analysis of the density", "program": "our DFT code", "known_error": "In our tests on over 100 crystals, our DFT code's and VASP's mean charges of an element differed by 0.01 e in the median, and by about 0.3 e at most, in perchlorates, where our DFT code's match a calculation with all the electrons."}, "notes": ["A Bader charge is not an oxidation state: in a salt it's usually smaller, and in an alloy it also counts how the atoms share the space.", "Our own script averages the atoms' charges, and gives any maximum of the density on a bond between two like atoms of a non-metal or metalloid to those atoms.", "The remaining notes are on the crystal's structure and ground state.", "The gap in r²SCAN is typically 20 to 30% too narrow, by our tests."], "structure": {"cell": {"a": 3.811, "c": 68.475}, "sites": [["Zn", "1a", 0, 0, 0], ["Zn", "1a", 0, 0, 0.091], ["Zn", "1a", 0, 0, 0.2273], ["Zn", "1a", 0, 0, 0.3183], ["Zn", "1a", 0, 0, 0.4546], ["Zn", "1a", 0, 0, 0.591], ["Zn", "1a", 0, 0, 0.7273], ["Zn", "1a", 0, 0, 0.8637], ["Zn", "1b", "1/3", "2/3", 0.0455], ["Zn", "1b", "1/3", "2/3", 0.1819], ["Zn", "1b", "1/3", "2/3", 0.3637], ["Zn", "1b", "1/3", "2/3", 0.5001], ["Zn", "1b", "1/3", "2/3", 0.6364], ["Zn", "1b", "1/3", "2/3", 0.7728], ["Zn", "1b", "1/3", "2/3", 0.9091], ["Zn", "1c", "2/3", "1/3", 0.1364], ["Zn", "1c", "2/3", "1/3", 0.2728], ["Zn", "1c", "2/3", "1/3", 0.4092], ["Zn", "1c", "2/3", "1/3", 0.5455], ["Zn", "1c", "2/3", "1/3", 0.6819], ["Zn", "1c", "2/3", "1/3", 0.8182], ["Zn", "1c", "2/3", "1/3", 0.9546], ["S", "1a", 0, 0, 0.0341], ["S", "1a", 0, 0, 0.1251], ["S", "1a", 0, 0, 0.2614], ["S", "1a", 0, 0, 0.3524], ["S", "1a", 0, 0, 0.4887], ["S", "1a", 0, 0, 0.6251], ["S", "1a", 0, 0, 0.7614], ["S", "1a", 0, 0, 0.8978], ["S", "1b", "1/3", "2/3", 0.0796], ["S", "1b", "1/3", "2/3", 0.2159], ["S", "1b", "1/3", "2/3", 0.3978], ["S", "1b", "1/3", "2/3", 0.5342], ["S", "1b", "1/3", "2/3", 0.6705], ["S", "1b", "1/3", "2/3", 0.8069], ["S", "1b", "1/3", "2/3", 0.9432], ["S", "1c", "2/3", "1/3", 0.1705], ["S", "1c", "2/3", "1/3", 0.3069], ["S", "1c", "2/3", "1/3", 0.4433], ["S", "1c", "2/3", "1/3", 0.5796], ["S", "1c", "2/3", "1/3", 0.716], ["S", "1c", "2/3", "1/3", 0.8523], ["S", "1c", "2/3", "1/3", 0.9886]], "relaxed_in": "r²SCAN", "starting_structure": "a calculated one from the Materials Project"}, "values": {"mean_charges_e": {"Zn": 0.96, "S": -0.96}, "mean_basin_volumes_Å3": {"Zn": 13.1, "S": 26.0}}, "ground_state": {"method": "r²SCAN", "program": "our DFT code", "energy_above_hull_meV_per_atom": 0, "magnetic_order": "none"}, "run_times": {"this_property": ["Our DFT code, r²SCAN single point with Bader charges (44 atoms, 100 k-points): 53 s on 16 vCPUs (Intel Xeon)."]}}